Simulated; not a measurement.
{"formula": "Mg2MnPd5", "space_group": "Pbam", "property": "orbital make-up of the electronic states", "method": {"name": "r²SCAN, with Löwdin's projections of the states", "program": "our DFT code", "known_error": "In our tests on 61 crystals, our DFT code and VASP agreed within 0.05 eV on a centre and 1 point on a share nine times in ten, but another choice of orbitals often changes a share by 10 to 60% of itself, and typically moves a centre by 0.1 eV, or by 0.3 for an early metal's d and 0.7 for a metal's p."}, "notes": ["Our DFT code projects the states on free atoms' orbitals, made orthogonal by Löwdin's method, and our own script averages over energy, so counts and shares are approximate.", "A shell's centre is the mean energy of the middle 80% of its filled states, over all its element's atoms, and its marks are the means around their 10% and 90% points. Its count includes its share of the bonds, so a formally empty shell has one too.", "Energies are from the Fermi level, and states are counted down to −12 eV. A shell may have gaps between its marks, so its centre is a mean and needn't be a level. Weight in a distant band can pull a mark far out, and the centre too.", "Densities of states are of both spins, and are converged to about 5%, except beside narrow peaks and in dips. Those at the Fermi level are averaged over about 0.1 eV, so beside a steep edge they take in its tail.", "The remaining notes are on the crystal's structure and ground state.", "r²SCAN can give a metal moments that are too large, or that the real one lacks, and can choose the wrong order."], "caution": "Some of these results are doubtful; see the notes after them.", "values": {"filled_shells": {"Mn 3d": {"electrons_per_atom": 5.4, "centre_eV": -3.11, "lower_mark_eV": -4.6, "upper_mark_eV": -1.3}, "Pd 4d": {"electrons_per_atom": 9.5, "centre_eV": -2.76, "lower_mark_eV": -4.4, "upper_mark_eV": -1.1}}, "states_at_the_fermi_level_per_eV_per_atom": 0.29, "mean_states_per_eV_per_atom_in_ranges_from_the_fermi_level": {"−1.5 to 0 eV": 0.86, "−0.3 to 0 eV": 0.33, "0 to 0.3 eV": 0.27, "0 to 1.5 eV": 0.3}, "shares_at_the_fermi_level_percent": {"Pd 4d": 36, "Mn 3d": 5, "the rest": 60}, "states_at_the_fermi_level_per_eV_per_atom_of_its_element": {"Mn 3d": 0.11, "Pd 4d": 0.16}}, "structure": {"cell": {"a": 5.446, "b": 10.67, "c": 4.194}, "sites": [["Mg", "4g", 0.1744, 0.3628, 0], ["Mn", "2b", 0, 0, 0.5], ["Pd", "2d", 0, 0.5, 0.5], ["Pd", "4g", 0.1846, 0.1108, 0], ["Pd", "4h", 0.0895, 0.7576, 0.5]], "relaxed_in": "r²SCAN", "starting_structure": "a calculated one from the Alexandria database"}, "ground_state": {"method": "r²SCAN", "program": "our DFT code", "energy_above_hull_meV_per_atom": 8, "magnetic_order": "antiferromagnetic"}, "notes_on_the_results": {"notes": ["Within 1.5 eV of the Fermi level the density of states, per eV and atom and averaged over about 0.1 eV, is highest (1.49) at −1.45 eV. Within 1.5 eV of the Fermi level it is lowest (0.24) at +0.55 eV.", "The rest of the states lies in shells that aren't named, such as most elements' outer s, or in no orbital, as between the atoms. At the Fermi level it is so large that the named shells are a poor description. Most metals' empty p shells aren't projected on, so their neighbours' counts and shares take in part of that weight."]}, "run_times": {"this_property": ["Our DFT code, r²SCAN single point with density of states (16 atoms, 252 k-points, 1,152-point k-mesh for the density of states, spin-polarised): 2.8 min on 16 vCPUs (AMD EPYC)."]}}